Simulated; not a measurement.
{"material": "amorphous SiO₂/largely crystalline HfO₂ with an oxide layer of 50% Ba and 50% Li", "family": "dipole layers between amorphous silica and largely crystalline hafnia", "design": {"dopant": "Li", "codopant": "Ba", "share": 50}, "added_cations_1e14_per_cm2": {"Ba": 3.63, "Li": 3.63}, "method": "Learned potentials made this structure. NEP89 quenched the two films, and PET-MAD relaxed them, and then, with every mass set to 25 u, melted the middle of the stack at 5000 K, held it at 3200 K for 4.5 ps, cooled it to 1400 K in 9 ps and then to 100 K, and relaxed it. r²SCAN at 500 eV (PAW, Γ point, dipole correction) then relaxed it for up to 12 steps, towards 0.12 eV/Å. Atoms tagged 0 stayed where the potentials put them, and those tagged 2 moved as one body. The undoped stacks' and crystalline oxides' values were calculated beforehand in the DFT code, with the same PAW files. A threshold shift is the vacuum step of a blank, which is the same stack with a layer of HfO₂, less this stack's.", "check_against_measurements": "This method missed its check: for six elements, differences between mean shifts were 0.32 V off, where 0.25 was allowed and predicting no change gives 0.44. That supports a large change's direction, and not its size. The other quantities are unchecked. No measured shift was compared for Ba. No measured shift was compared for Li.", "limits": "There is no silicon channel, gate metal or fixed charge, and the layer was put at the interface by hand. The potentials have no explicit long-range electrostatics. PET-MAD's energies favour large dipoles more than r²SCAN's do, so it probably exaggerates differences between layers. The slab's free faces can set its gap. The melt's height is fixed by an assumed volume for each oxide, which the added thickness mostly repeats.", "note": "This is one small glass. Its step scatters from glass to glass by 0.6 to 1.2 V, depending on the layer, so only the mean of many is a prediction. A state's shares are as the DFT code divides it among the atoms, and another division would give other shares.", "zero_of_the_shifts": "The blank only adds HfO₂ to HfO₂, which should shift nothing, yet its vacuum step lies 0.26 ± 0.05 V from that of the stack with no layer, for an unknown cause. So the zero of these shifts is unsure by about that much, and those from the blank were mostly more negative than the measured ones.", "threshold_shift_of_all_cells_V": {"mean": -1.158, "standard_error": 0.077, "cells": 126, "mean_from_the_stack_with_no_layer": -0.893}, "r2SCAN": {"vacuum_step_hafnia_less_silica_eV": -0.512, "slab_gap_eV": 4.368, "highest_filled_state_shares": {"O": 0.94, "Si": 0.0, "Hf": 0.04, "Li": 0.0, "Ba": 0.01}, "lowest_empty_state_shares": {"O": 0.44, "Si": 0.03, "Hf": 0.51, "Li": 0.01, "Ba": 0.01}, "threshold_shift_V": -1.346, "largest_force_left_eV_per_angstrom": 0.118, "dopants": {"Ba": {"effective_coordination_number": 4.96, "oxygen_bond_angstrom": 2.68, "share_of_its_oxygens_on_Si": 0.53, "share_of_its_oxygens_on_Hf": 0.53}, "Li": {"effective_coordination_number": 2.62, "oxygen_bond_angstrom": 1.924, "share_of_its_oxygens_on_Si": 0.55, "share_of_its_oxygens_on_Hf": 0.55}}, "Si_O_Si_bridges": 43, "oxygens_on_one_Si": 10, "O_O_bonds": 0}, "structure_from_the_learned_potentials": {"cell_angstrom": [10.5, 10.5, 29.0], "elements": "O O Si O Si O O O O O Si Si O O O O O O O Si O O Si O O O O O Si O O O O Si O Si O Si O O Si O O O Si O O O Si O Si Si Si Si Si O O O O O O O O O Si Si Si Si O Si O Si Hf O O O Hf Hf O O O O O O Hf Hf O O O O O O O O O O O O O O O Hf Hf O O Hf Hf O O Hf Hf O O O Hf O O Hf Hf Hf O Hf O O O O O Hf O O Hf Hf O Hf O O O O Hf Hf O O Hf Hf Li O Ba O Li Ba Ba O O Li O O Ba Li", "tags": "00010011011110000011101100110101000001010110010010111111110011111000000011221221212122212111122122222211211112222122112211212112221121111212111211111111111111", "positions_angstrom": [[3.497, 2.172, 6.431], [4.709, 10.22, 8.758], [0.591, 2.062, 8.793], [7.385, 2.522, 9.608], [2.102, 1.363, 6.441], [1.678, 7.81, 5.333], [0.908, 2.288, 10.388], [3.329, 4.183, 12.379], [9.574, 1.588, 8.449], [8.775, 0.515, 10.626], [6.872, 4.029, 9.912], [9.141, 5.466, 11.708], [5.537, 3.845, 10.858], [1.025, 2.388, 5.776], [9.637, 4.157, 6.524], [4.038, 8.484, 5.985], [7.383, 0.137, 8.4], [5.687, 0.768, 6.591], [4.852, 8.342, 10.668], [4.586, 4.981, 11.657], [10.057, 6.192, 10.542], [10.448, 8.305, 9.066], [4.52, 0.975, 9.738], [7.978, 4.709, 10.843], [1.365, 6.654, 7.714], [8.922, 6.267, 8.145], [8.114, 7.901, 10.15], [2.325, 7.873, 10.0], [2.509, 8.99, 6.091], [9.323, 9.111, 12.284], [2.26, 10.498, 5.566], [2.252, 2.009, 12.807], [4.19, 7.248, 8.362], [8.236, 1.189, 9.268], [9.948, 6.637, 5.798], [6.011, 10.142, 7.732], [7.526, 5.428, 6.104], [3.86, 7.337, 9.926], [5.747, 3.474, 6.506], [4.304, 9.692, 12.942], [4.978, 2.168, 7.046], [8.342, 6.721, 12.473], [10.055, 4.547, 12.599], [4.911, 2.234, 8.689], [9.001, 5.64, 6.653], [6.763, 8.953, 12.251], [5.216, 6.1, 6.466], [1.629, 1.094, 7.99], [1.787, 1.332, 11.409], [0.963, 3.523, 8.153], [5.268, 9.482, 11.737], [9.368, 7.153, 9.417], [9.592, 9.158, 16.462], [3.541, 2.894, 13.431], [8.119, 8.183, 11.76], [3.853, 5.833, 10.484], [5.39, 5.853, 12.65], [3.15, 3.311, 14.971], [6.573, 4.87, 8.559], [2.074, 9.091, 7.644], [1.171, 8.032, 19.519], [5.557, 0.511, 10.959], [0.721, 0.193, 11.837], [8.948, 1.165, 13.17], [9.548, 0.224, 12.051], [6.244, 4.941, 6.952], [4.938, 7.596, 6.994], [1.471, 7.997, 8.639], [6.199, 8.6, 7.266], [1.042, 6.544, 6.115], [1.518, 5.007, 5.831], [0.704, 3.779, 6.551], [9.825, 8.952, 19.524], [2.613, 5.245, 17.748], [6.365, 6.553, 21.852], [9.865, 4.03, 21.662], [6.409, 4.488, 19.334], [8.115, 5.437, 22.144], [8.11, 9.316, 23.597], [8.063, 7.943, 19.234], [6.365, 4.028, 21.66], [8.219, 5.016, 20.021], [2.864, 6.552, 21.853], [2.657, 8.521, 17.439], [4.614, 5.438, 22.143], [1.113, 0.19, 22.129], [8.118, 6.878, 23.664], [6.553, 2.587, 18.867], [9.864, 1.309, 21.843], [1.177, 2.07, 16.589], [3.899, 2.915, 18.237], [9.422, 2.429, 18.615], [4.619, 5.127, 20.011], [4.612, 9.317, 23.601], [4.614, 6.877, 23.667], [1.179, 5.296, 20.084], [6.362, 9.281, 21.648], [4.612, 4.064, 23.613], [9.864, 6.555, 21.842], [4.612, 1.622, 23.658], [9.865, 9.284, 21.646], [6.365, 8.027, 23.234], [2.778, 9.364, 19.46], [2.645, 0.492, 18.167], [2.864, 9.278, 21.647], [7.798, 1.242, 18.079], [10.067, 4.18, 19.525], [7.886, 1.637, 16.225], [8.158, 8.449, 16.161], [1.113, 5.438, 22.142], [9.865, 8.025, 23.229], [1.115, 4.064, 23.614], [1.114, 1.621, 23.66], [4.681, 8.313, 18.909], [2.864, 8.027, 23.234], [2.863, 1.304, 21.842], [10.124, 5.439, 17.973], [3.156, 2.025, 16.634], [9.864, 2.771, 23.242], [6.364, 2.77, 23.24], [9.595, 10.302, 17.798], [0.683, 1.303, 18.366], [8.113, 4.063, 23.616], [6.283, 10.232, 17.864], [2.862, 4.028, 21.658], [4.606, 0.002, 20.089], [1.618, 6.634, 15.646], [4.612, 0.188, 22.128], [1.109, 6.876, 23.664], [6.364, 1.305, 21.846], [8.495, 6.475, 17.281], [2.864, 4.235, 19.421], [8.114, 1.622, 23.662], [4.506, 9.314, 17.016], [0.908, 10.492, 19.971], [1.285, 2.867, 19.419], [5.012, 8.326, 15.539], [1.113, 9.316, 23.6], [1.446, 6.842, 17.546], [8.114, 0.191, 22.128], [10.136, 7.959, 17.504], [6.732, 5.638, 17.791], [6.402, 9.12, 19.577], [2.864, 2.77, 23.238], [4.924, 1.582, 19.161], [8.092, 10.474, 19.968], [6.509, 6.545, 14.626], [3.084, 1.002, 10.474], [6.026, 2.204, 11.884], [6.545, 0.278, 14.544], [9.668, 3.15, 14.935], [4.993, 2.285, 13.343], [8.572, 5.491, 15.672], [1.265, 4.33, 11.829], [4.174, 0.508, 15.934], [0.07, 9.654, 15.355], [2.162, 8.748, 14.259], [2.632, 5.077, 15.764]]}, "structure_after_r2SCAN": {"cell_angstrom": [10.5, 10.5, 29.0], "elements": "O O Si O Si O O O O O Si Si O O O O O O O Si O O Si O O O O O Si O O O O Si O Si O Si O O Si O O O Si O O O Si O Si Si Si Si Si O O O O O O O O O Si Si Si Si O Si O Si Hf O O O Hf Hf O O O O O O Hf Hf O O O O O O O O O O O O O O O Hf Hf O O Hf Hf O O Hf Hf O O O Hf O O Hf Hf Hf O Hf O O O O O Hf O O Hf Hf O Hf O O O O Hf Hf O O Hf Hf Li O Ba O Li Ba Ba O O Li O O Ba Li", "tags": "00010011011110000011101100110101000001010110010010111111110011111000000011221221212122212111122122222211211112222122112211212112221121111212111211111111111111", "positions_angstrom": [[3.497, 2.172, 6.431], [4.709, 10.22, 8.758], [0.591, 2.062, 8.793], [7.388, 2.524, 9.592], [2.102, 1.363, 6.441], [1.678, 7.81, 5.333], [0.925, 2.292, 10.382], [3.331, 4.161, 12.339], [9.574, 1.588, 8.449], [8.772, 0.513, 10.621], [6.875, 4.027, 9.911], [9.142, 5.464, 11.702], [5.534, 3.838, 10.835], [1.025, 2.388, 5.776], [9.637, 4.157, 6.524], [4.038, 8.484, 5.985], [7.383, 0.137, 8.4], [5.687, 0.768, 6.591], [4.871, 8.349, 10.658], [4.6, 4.966, 11.655], [10.052, 6.188, 10.531], [10.448, 8.305, 9.066], [4.527, 0.975, 9.737], [7.975, 4.707, 10.843], [1.365, 6.654, 7.714], [8.922, 6.267, 8.145], [8.104, 7.899, 10.142], [2.334, 7.875, 9.993], [2.509, 8.99, 6.091], [9.334, 9.106, 12.258], [2.26, 10.498, 5.566], [2.266, 1.998, 12.8], [4.19, 7.248, 8.362], [8.236, 1.189, 9.268], [9.948, 6.637, 5.798], [6.011, 10.142, 7.732], [7.526, 5.428, 6.104], [3.871, 7.346, 9.928], [5.747, 3.474, 6.506], [4.298, 9.712, 12.913], [4.978, 2.168, 7.046], [8.343, 6.719, 12.461], [10.066, 4.541, 12.578], [4.911, 2.234, 8.689], [9.001, 5.64, 6.653], [6.77, 8.962, 12.243], [5.216, 6.1, 6.466], [1.629, 1.094, 7.99], [1.796, 1.326, 11.403], [0.963, 3.523, 8.153], [5.279, 9.492, 11.728], [9.364, 7.156, 9.417], [9.653, 9.217, 16.447], [3.559, 2.891, 13.411], [8.12, 8.181, 11.755], [3.877, 5.851, 10.5], [5.416, 5.8, 12.672], [3.191, 3.342, 14.94], [6.573, 4.87, 8.559], [2.074, 9.091, 7.644], [1.266, 8.107, 19.49], [5.578, 0.512, 10.941], [0.724, 0.189, 11.804], [8.967, 1.166, 13.158], [9.556, 0.22, 12.041], [6.244, 4.941, 6.952], [4.938, 7.596, 6.994], [1.471, 7.997, 8.639], [6.199, 8.6, 7.266], [1.042, 6.544, 6.115], [1.518, 5.007, 5.831], [0.704, 3.779, 6.551], [9.915, 9.014, 19.5], [2.705, 5.29, 17.706], [6.457, 6.622, 21.814], [9.957, 4.1, 21.625], [6.497, 4.561, 19.313], [8.207, 5.507, 22.107], [8.203, 9.386, 23.56], [8.153, 8.019, 19.215], [6.457, 4.098, 21.623], [8.311, 5.092, 19.98], [2.956, 6.622, 21.816], [2.76, 8.565, 17.396], [4.706, 5.508, 22.106], [1.205, 0.26, 22.092], [8.21, 6.947, 23.627], [6.636, 2.663, 18.837], [9.956, 1.379, 21.806], [1.237, 2.11, 16.565], [3.971, 2.96, 18.204], [9.499, 2.508, 18.565], [4.704, 5.195, 19.973], [4.704, 9.387, 23.564], [4.707, 6.947, 23.63], [1.27, 5.367, 20.036], [6.454, 9.35, 21.611], [4.705, 4.133, 23.576], [9.957, 6.625, 21.805], [4.704, 1.692, 23.621], [9.957, 9.353, 21.609], [6.457, 8.097, 23.197], [2.872, 9.432, 19.417], [2.71, 0.545, 18.118], [2.956, 9.348, 21.61], [7.87, 1.318, 18.055], [10.153, 4.248, 19.494], [7.915, 1.719, 16.194], [8.231, 8.472, 16.146], [1.205, 5.508, 22.105], [9.957, 8.095, 23.192], [1.207, 4.134, 23.577], [1.206, 1.691, 23.623], [4.781, 8.381, 18.886], [2.956, 8.096, 23.197], [2.956, 1.374, 21.805], [10.222, 5.506, 17.937], [3.217, 2.059, 16.62], [9.956, 2.841, 23.204], [6.456, 2.84, 23.203], [9.66, 10.366, 17.758], [0.746, 1.374, 18.352], [8.205, 4.133, 23.579], [6.376, 10.298, 17.82], [2.955, 4.098, 21.621], [4.69, 0.08, 20.044], [1.668, 6.676, 15.637], [4.705, 0.258, 22.091], [1.202, 6.946, 23.627], [6.456, 1.375, 21.808], [8.591, 6.527, 17.236], [2.953, 4.292, 19.388], [8.206, 1.691, 23.625], [4.6, 9.376, 16.98], [0.991, 10.563, 19.937], [1.362, 2.935, 19.391], [5.13, 8.41, 15.501], [1.205, 9.386, 23.563], [1.529, 6.889, 17.536], [8.206, 0.261, 22.091], [10.23, 8.028, 17.472], [6.819, 5.689, 17.746], [6.494, 9.193, 19.546], [2.956, 2.84, 23.201], [5.015, 1.655, 19.116], [8.181, 10.554, 19.927], [6.534, 6.519, 14.657], [3.092, 0.992, 10.47], [6.055, 2.202, 11.859], [6.614, 0.298, 14.539], [9.719, 3.157, 14.943], [5.008, 2.276, 13.302], [8.653, 5.532, 15.636], [1.259, 4.281, 11.801], [4.236, 0.558, 15.894], [0.092, 9.728, 15.311], [2.212, 8.806, 14.305], [2.678, 5.115, 15.753]]}, "run_times": ["melt and quench of 2 cells with the learned potential PET-MAD, 64 runs (158 atoms): 1,966 to 4,964 s each on 4 vCPUs (AMD EPYC, Intel Xeon).", "r²SCAN relaxation, 126 runs (158 atoms): 101 to 1,729 s each on 16 vCPUs (AMD EPYC, Intel Xeon).", "HSE06 single point, 4 runs (158 atoms): 410 to 620 s each on 16 vCPUs (AMD EPYC)."]}